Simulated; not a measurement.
{"formula": "MnCrTeO6", "space_group": "C2/c", "property": "refractive index and optical absorption", "method": {"name": "r²SCAN+U by independent particles, moved to HSE06's gap, without excitons, local fields, phonons or spin–orbit coupling", "program": "dft", "known_error": "We have no test on magnets, and in our tests on 54 other crystals with direct gaps over 1.2 eV, it missed the refractive index measured below the gap by 3% on average."}, "notes": ["HSE06 can hold up moments and open a false gap in a compound that is really a metal, as many with one d electron or a mixed valence are.", "The onsets share the error of HSE06's gap. In our tests on 44 magnetic insulators of 3d metals, HSE06 missed the measured gap, mostly an edge of absorption, by 0.7 eV on average, and was usually too wide.", "Coordinates of k are in the reciprocal axes of the conventional cell.", "The remaining notes are on the crystal's structure and ground state.", "In our tests on oxides, the gap in r²SCAN with a U missed measured ones by 0.5 eV on average, and was about as often too wide as too narrow.", "r²SCAN+U can choose the wrong magnetic order, or give one to a crystal that really has none.", "With a U, an order of the d orbitals can distort a crystal far more than it really does."], "caution": "Some of these results are doubtful; see the notes after them.", "values": {"refractive_index_at_long_wavelengths": 2.61, "electronic_permittivity": 6.81, "refractive_index_at_589_nm": 2.24, "refractive_index_at_589_nm_by_polarisation": {"at 31° from c": 1.92, "at 28° from a": 2.53, "along b": 2.46}, "birefringence_at_long_wavelengths": 0.299, "birefringence_at_589_nm": 0.614, "abbe_number": null, "onset_of_direct_absorption_at_1_per_μm_eV": 1.5, "onset_above_band_gap_eV": 0.09, "onset_of_direct_absorption_at_10_per_μm_eV": 1.59, "direct_absorption_at_589_nm_per_μm": 34, "efficiency_of_an_ideal_solar_cell_0.5_μm_thick_by_direct_absorption_percent": 29.4}, "structure": {"cell": {"a": 4.97, "b": 8.792, "c": 8.843, "beta": 92.13}, "sites": [["Mn", "4a", 0, 0, 0], ["Cr", "4e", 0, 0.3464, 0.25], ["Te", "4e", 0, 0.679, 0.25], ["O", "8f", 0.1616, 0.4867, 0.8696], ["O", "8f", 0.1741, 0.1627, 0.8718], ["O", "8f", 0.1867, 0.1862, 0.3654]], "relaxed_in": "r²SCAN+U (U = 1.7 eV on Mn and 1 eV on Cr)", "starting_structure": "a calculated one from the Alexandria database"}, "ground_state": {"method": "r²SCAN+U", "program": "dft", "energy_above_hull_meV_per_atom": 78, "magnetic_order": "ferromagnetic", "kind_of_order_is_decided_in_this_method": false}, "notes_on_the_results": {"notes": ["Every transition is moved up by 1.17 eV, which makes the least direct gap 1.50 eV, as in HSE06. The band gap in HSE06 is 1.41 eV, and without phonons nothing is absorbed between the two.", "The transition across r²SCAN+U's least direct gap, at a point near k = (0, 0.08, 0), is forbidden or nearly so: its Kane energy 2|p|²/m is under 0.01 eV. The first transition at that point whose mean Kane energy is 1 eV or more lies 2.79 eV higher. But absorption is strong just above that gap, so the transition across the least direct gap doesn't describe the edge.", "The polarisations' onsets lie close together: their spread, from where one reaches 1 per μm to where all do, is 0.01 eV.", "Up to 8 eV, the mean ε₂, smoothed by 0.1 eV, has a peak of 8.6 at 1.8 eV.", "Light of 589 nm lies above the direct gap, so the index there is the real part of a complex one, which we haven't tested and which can change fast with the wavelength. The mean index doesn't rise from 656 nm to 486, where it is 2.94 and 1.87, so it has no Abbe number.", "Sunlight (AM1.5G) offers 32.7 mA/cm² above the band gap of 1.41 eV, of which a film 500 nm thick on a mirror, with no reflection at its front, absorbs 28.9 by direct transitions. With only the radiative loss of a perfect absorber with that gap, a film's efficiency would be 29.4%. That is as uncertain as the absorption near the edge.", "The shift exceeds the gap that it corrects, so the strength of the absorption near the edge is uncertain. Where that absorption is strong, the index is uncertain too, even at long wavelengths. In a magnet one shift for all transitions is crude, and those within an ion's own shell, which colour many such crystals, are missing. If p, d or f levels of Te form a band edge, spin–orbit coupling mixes them, which can brighten a weak or forbidden transition, though not one that parity forbids.", "The remaining notes are on the crystal's structure and ground state.", "The crystal's relaxation began in space group P-31c with 18 atoms in the primitive cell, and didn't keep that symmetry.", "The magnetic order is undecided, since the lowest states are too close to rank with confidence.", "The gap depends on the order: in r²SCAN+U and on the same k-points, another state, with opposed spins and no net moment, has a gap that is 0.14 eV wider."]}, "run_times": {"this_property": ["HSE06 single point with band energies (18 atoms, 45 k-points, bands at 14 k-points, spin-polarised): 52 s on 16 vCPUs (AMD EPYC).", "r²SCAN+U single point with independent-particle optics (18 atoms, 245 k-points, 154 bands, k·p interpolation between the k-points, spin-polarised): 79 s on 16 vCPUs (AMD EPYC).", "r²SCAN+U single point with independent-particle optics (18 atoms, 245 k-points, 1 k-point for the optics, 41 empty bands, spin-polarised): 54 s on 16 vCPUs (AMD EPYC).", "Together these used 49 vCPU-minutes."]}}